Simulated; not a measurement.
{"formula": "NiSe2", "space_group": "Pa-3", "property": "the elastic constants, and the bulk, shear and Young's moduli, in HSE06", "method": {"name": "small strains in HSE06, starting from the crystal as relaxed in HSE06", "program": "dft", "run_in": "HSE06", "as_run": ["The DFT code strained the relaxed crystal in HSE06. Its stresses aren't corrected for its coarse k-mesh, since we make no such correction for a magnetic insulator."], "in_general": "The crystal is relaxed in HSE06, with D3 dispersion if its ground state is in HSE06+D3 or has layers, chains or molecules, and strained slightly along each independent direction, in its magnetic order. Each cell's atoms are relaxed on a coarse k-mesh, and r²SCAN's change of stress on a fine one corrects for that, except in magnetic, correlated or nearly gapless insulators. The moduli are Hill's means at 0 K. The DFT code relaxes the crystal and each strained cell's atoms, and gives the stresses. Our own scripts combine them and fit the constants."}, "notes": ["The DFT code strained the relaxed crystal in HSE06. Its stresses aren't corrected for its coarse k-mesh, since we make no such correction for a magnetic insulator."], "values": {"bulk_modulus_in_HSE06_in_GPa": 73, "shear_modulus_in_HSE06_in_GPa": 54, "Young's_modulus_in_HSE06_in_GPa": 129}, "structure": {"cell": {"a": 6.086}, "sites": [["Ni", "4a", 0, 0, 0], ["Se", "8c", 0.3883, 0.3883, 0.3883]], "relaxed_in": "HSE06", "starting_structure": "a measured one from the Crystallography Open Database"}, "notes_on_the_results": {"notes": ["Elastic constants in GPa (atoms relaxed under strains of about 1%, averaged over magnetic domains): C₁₁ = 143, C₁₂ = 37.8, C₄₄ = 54.3.", "A polycrystal, by Hill's mean: bulk modulus 72.9 GPa, shear modulus 53.6 GPa, Young's modulus 129 GPa, Poisson's ratio 0.20."]}, "run_times": {"this_calculation": ["HSE06 relaxation in a fixed cell for the elastic constants, 7 runs (24 atoms, 18 k-points, spin-polarised): from 14 min (3 steps) to 76 min (6 steps) on 32 vCPUs, summing to 3.5 h."]}}